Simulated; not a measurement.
{"formula": "Rb2KRuOF5", "space_group": "I4mm", "property": "magnetic ground state among collinear orders", "method": {"name": "r²SCAN", "program": "dft", "known_error": "On insulators without a U in our tests, it told rightly whether a magnet has a net moment or is an antiferromagnet in 124 of 135, missed measured ordered moments by 0.4 μB on average, and gave an order to 9 of 22 that really have none. Its competing phases and elements may have used any of our builds. Put on one zero, their energies agreed within 0.13 meV per atom in nine of ten, but about one magnetic run in fifty ended in another state."}, "notes": ["The moments are spins alone, and a site's is that within a sphere whose radius is about 0.4 of its atom's shortest bond. That holds only a third to three quarters of a 4d or 5d ion's spin.", "A label such as F1 counts that element's sites, in the structure's order."], "caution": "Some of these results are doubtful; see the notes after them.", "values": {"magnetic_order": "antiferromagnetic", "kind_of_order_is_decided_in_this_method": true, "net_moment_μB_per_formula_unit": 0.0, "site_moments_μB": {"Ru": [0.9, -0.9], "O": [0.43, -0.43], "F1": [0.04, -0.04]}, "list_of_orders": [{"order": "the ground state's order (spins opposed in all of the Ru–Ru pairs at 6.30 Å and none at 6.33 Å)", "energy_meV_per_magnetic_atom": -1.0}, {"order": "spins opposed in half of the Ru–Ru pairs at 6.30 Å and all at 6.33 Å", "energy_meV_per_magnetic_atom": -0.9}, {"order": "spins opposed in half of the Ru–Ru pairs at 6.30 Å and half at 6.33 Å", "energy_meV_per_magnetic_atom": -0.7}, {"order": "parallel spins", "energy_meV_per_magnetic_atom": 0}]}, "structure": {"cell": {"a": 6.333, "c": 8.867}, "sites": [["Rb", "4b", 0, 0.5, 0], ["K", "2a", 0, 0, 0.2475], ["Ru", "2a", 0, 0, 0.7596], ["O", "2a", 0, 0, 0.9592], ["F", "2a", 0, 0, 0.5292], ["F", "8c", 0.2225, 0.2225, 0.7468]], "relaxed_in": "r²SCAN", "starting_structure": "a calculated one from the Open Quantum Materials Database"}, "ground_state": {"method": "r²SCAN", "program": "dft", "energy_above_hull_meV_per_atom": 9}, "notes_on_the_results": {"notes": ["By their coarse meshes of k-points, the list's energies can be several meV off.", "Spins are opposed in all of the Ru–Ru pairs at 6.30 Å and in none at 6.33 Å. The spins form alternating (001) layers, 4.4 Å apart. With its spins parallel, the net moment is 2.00 μB per formula unit, which counts the spin outside the spheres too.", "This is the lowest state found from five collinear starts. The list's distances and energies, per Ru, are from rougher runs with fewer k-points, on the structure relaxed from parallel spins. With the full k-points, and relaxed only where that promised a gain, this state lies 1.0 meV per Ru below parallel spins. Relaxing this order promised next to no gain, so its structure is the one to which the parallel start relaxed. The list leaves out the state without moments, which lies at +979.", "Without a U, the gap in r²SCAN of a compound with moments on an open d shell can be several times too narrow.", "The ground state leaves out spin–orbit coupling, which is strong on Ru, and can change or remove the moments, and with them the order and any gap."]}}